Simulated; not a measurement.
{"formula": "KIn3Cl6", "space_group": "P2_1/c", "property": "refractive index and optical absorption", "method": {"name": "r²SCAN+rVV10 by independent particles, moved to HSE06's gap, without excitons, local fields, phonons or spin–orbit coupling", "program": "dft", "known_error": "In our tests on 54 crystals with direct gaps over 1.2 eV, it missed the refractive index measured below the gap by 3% on average, while Abbe numbers were about a quarter too high, and absorption near the edge was often only half the measured."}, "notes": ["The onsets share the error of HSE06's gap. In our tests on 31 oxides and halides of Zn, Cd, Ga, In, Ge, Sn or Sb, HSE06's gap was nearly always narrower than the measured one, by 0.55 eV on average.", "Coordinates of k are in the reciprocal axes of the conventional cell.", "The remaining notes are on the crystal's structure and ground state.", "The gap of a halide in r²SCAN+rVV10 is typically 25 to 35% too narrow, by our tests."], "values": {"refractive_index_at_long_wavelengths": 1.93, "electronic_permittivity": 3.74, "refractive_index_at_589_nm": 2.0, "refractive_index_at_589_nm_by_polarisation": {"at 43° from a": 1.99, "at 14° from c": 2.0, "along b": 2.02}, "birefringence_at_long_wavelengths": 0.019, "birefringence_at_589_nm": 0.029, "abbe_number": 18, "onset_of_direct_absorption_at_1_per_μm_eV": 3.66, "onset_above_band_gap_eV": 0.12, "onset_of_direct_absorption_at_10_per_μm_eV": 3.75, "direct_absorption_at_589_nm_per_μm": 0, "efficiency_of_an_ideal_solar_cell_0.5_μm_thick_by_direct_absorption_percent": 0.7}, "structure": {"cell": {"a": 6.806, "b": 8.222, "c": 11.889, "beta": 119.64}, "sites": [["K", "2a", 0, 0, 0], ["In", "2d", 0.5, 0, 0.5], ["In", "4e", 0.1974, 0.0796, 0.7375], ["Cl", "4e", 0.1551, 0.1545, 0.4726], ["Cl", "4e", 0.2779, 0.7399, 0.4279], ["Cl", "4e", 0.3979, 0.0653, 0.2689]], "relaxed_in": "r²SCAN+rVV10", "starting_structure": "a calculated one from the Alexandria database"}, "ground_state": {"method": "r²SCAN+rVV10", "program": "dft", "energy_above_hull_meV_per_atom": 29, "magnetic_order": "none"}, "notes_on_the_results": {"notes": ["Every transition is moved up by 0.59 eV, which makes the least direct gap 3.64 eV, as in HSE06. The band gap in HSE06 is 3.54 eV, and without phonons nothing is absorbed between the two.", "The transition across r²SCAN+rVV10's least direct gap, at a point near k = (0.17, 0, 0.08), is forbidden or nearly so: its Kane energy 2|p|²/m is under 0.01 eV. The first transition at that point whose mean Kane energy is 1 eV or more lies 0.93 eV higher.", "The polarisations' onsets lie close together: their spread, from where one reaches 1 per μm to where all do, is 0.07 eV.", "Up to 11 eV, the mean ε₂, smoothed by 0.1 eV, has peaks of 1.2 at 3.8 eV, 4.0 at 5.5 eV, 5.9 at 7.6 eV and 3.7 at 9.7 eV."]}, "run_times": {"this_property": ["HSE06 single point with band energies (20 atoms, 24 k-points, bands at 7 k-points): 46 s on 32 vCPUs (Intel Xeon).", "r²SCAN+rVV10 single point with independent-particle optics (20 atoms, 36 k-points, 192 bands, k·p interpolation between the k-points): 27 s on 16 vCPUs (AMD EPYC).", "r²SCAN+rVV10 single point with independent-particle optics (20 atoms, 36 k-points, 1 k-point for the optics, 43 empty bands): 16 s on 16 vCPUs (AMD EPYC).", "Together these used 36 vCPU-minutes."]}}